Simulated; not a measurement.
{"formula": "Ba4As2IBr", "space_group": "P2/m", "property": "orbital make-up of the electronic states", "method": {"name": "r²SCAN+rVV10, with Löwdin's projections of the states", "program": "our DFT code", "known_error": "In our tests on 61 crystals, our DFT code and VASP agreed within 0.05 eV on a centre and 1 point on a share nine times in ten, but another choice of orbitals often changes a share by 10 to 60% of itself, and typically moves a centre by 0.1 eV, or by 0.3 for an early metal's d and 0.7 for a metal's p."}, "notes": ["Our DFT code projects the states on free atoms' orbitals, made orthogonal by Löwdin's method, and our own script averages over energy, so counts and shares are approximate.", "A shell's centre is the mean energy of the middle 80% of its filled states, over all its element's atoms, and its marks are the means around their 10% and 90% points. Its count includes its share of the bonds, so a formally empty shell has one too.", "Energies are from the valence-band top, and states are counted down to −17 eV. A shell may have gaps between its marks, so its centre is a mean and needn't be a level. Weight in a distant band can pull a mark far out, and the centre too.", "The shares of the highest filled and the lowest empty state are means over any states that are degenerate with them. Those within 0.3 eV can differ, since a flatter band nearby can outweigh that state.", "The rest of the states lies in shells that aren't named, such as most elements' outer s, or in no orbital, as between the atoms. Most metals' empty p shells aren't projected on, so their neighbours' counts and shares take in part of that weight.", "The empty d shell of Ba is projected on for the shares, and not for the counts.", "The d shell of Ba is wide enough to take in part of the neighbours' states, so its weight in the filled states can be too high.", "These states are calculated without spin–orbit coupling, which would split Ba 5p, Br 4p and I 5p.", "The remaining notes are on the crystal's structure and ground state.", "The gap in r²SCAN+rVV10 is typically 20 to 30% too narrow, by our tests."], "values": {"filled_shells": {"Ba 5p": {"electrons_per_atom": 6.0, "centre_eV": -12.93, "lower_mark_eV": -13.2, "upper_mark_eV": -12.7}, "As 4s": {"electrons_per_atom": 1.8, "centre_eV": -8.31, "lower_mark_eV": -9.6, "upper_mark_eV": -8.2}, "As 4p": {"electrons_per_atom": 5.0, "centre_eV": -0.37, "lower_mark_eV": -1.0, "upper_mark_eV": -0.1}, "I 5p": {"electrons_per_atom": 5.7, "centre_eV": -3.73, "lower_mark_eV": -4.1, "upper_mark_eV": -3.5}, "Br 4p": {"electrons_per_atom": 5.8, "centre_eV": -4.03, "lower_mark_eV": -4.2, "upper_mark_eV": -3.7}}, "shares_within_0.3_eV_of_the_valence_band_top_percent": {"As 4p": 69, "Ba 5d": 26, "the rest": 4}, "shares_within_0.3_eV_of_the_conduction_band_bottom_percent": {"Ba 5d": 94, "As 4p": 1, "the rest": 4}, "shares_of_the_highest_filled_state_percent": {"As 4p": 71, "Ba 5d": 25, "Br 4p": 2, "the rest": 3}, "shares_of_the_lowest_empty_state_percent": {"Ba 5d": 96, "the rest": 4}}, "structure": {"cell": {"a": 8.293, "b": 4.787, "c": 8.476, "beta": 109.05}, "sites": [["Ba", "2m", 0.2664, 0, 0.7892], ["Ba", "2n", 0.2413, 0.5, 0.2137], ["As", "1a", 0, 0, 0], ["As", "1e", 0.5, 0.5, 0], ["I", "1f", 0, 0.5, 0.5], ["Br", "1g", 0.5, 0, 0.5]], "relaxed_in": "r²SCAN+rVV10", "starting_structure": "a calculated one from the Alexandria database"}, "ground_state": {"method": "r²SCAN+rVV10", "program": "our DFT code", "energy_above_hull_meV_per_atom": 7, "magnetic_order": "none"}, "notes_on_the_results": {"notes": ["The highest energy at which Ba 5p holds most of the states is −12.51 eV, and the next band begins 4.05 eV above that."]}, "run_times": {"this_property": ["Our DFT code, r²SCAN+rVV10 single point with density of states, 2 runs (8 atoms, 72 k-points, 588-point k-mesh for the density of states): 27 to 31 s each on 16 vCPUs (Intel Xeon).", "Of these, the runs added for the analysis of the shells (methods run: r²SCAN+rVV10) used 7.2 vCPU-minutes.", "Of these, the runs added for the analysis of the band edges (methods run: r²SCAN+rVV10) used 8.3 vCPU-minutes.", "A calculation may also rest on runs that weren't added for it."]}}